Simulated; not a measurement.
{"formula": "Ca2Mg5Zn4", "space_group": "Immm", "property": "orbital make-up of the electronic states", "method": {"name": "r²SCAN, with Löwdin's projections of the states", "program": "our DFT code", "known_error": "In our tests on 61 crystals, our DFT code and VASP agreed within 0.05 eV on a centre and 1 point on a share nine times in ten, but another choice of orbitals often changes a share by 10 to 60% of itself, and typically moves a centre by 0.1 eV, or by 0.3 for an early metal's d and 0.7 for a metal's p."}, "notes": ["Our DFT code projects the states on free atoms' orbitals, made orthogonal by Löwdin's method, and our own script averages over energy, so counts and shares are approximate.", "A shell's centre is the mean energy of the middle 80% of its filled states, over all its element's atoms, and its marks are the means around their 10% and 90% points. Its count includes its share of the bonds, so a formally empty shell has one too.", "In our tests against measurement (in arXiv:1505.05245 and arXiv:2007.11150), r²SCAN put the d states of Zn and Cd 1.6 to 3.2 eV too high.", "Energies are from the Fermi level, and states are counted down to −17 eV. A shell may have gaps between its marks, so its centre is a mean and needn't be a level. Weight in a distant band can pull a mark far out, and the centre too.", "Densities of states are of both spins, and are converged to about 5%, except beside narrow peaks and in dips. Those at the Fermi level are averaged over about 0.1 eV, so beside a steep edge they take in its tail.", "The empty d shell of Ca is projected on for the shares, and not for the counts.", "The d shell of Ca is wide enough to take in part of the neighbours' states, so its weight at the Fermi level can be too high."], "caution": "Some of these results are doubtful; see the notes after them.", "values": {"filled_shells": {"Zn 3d": {"electrons_per_atom": 10.0, "centre_eV": -7.47, "lower_mark_eV": -7.7, "upper_mark_eV": -7.3}}, "states_at_the_fermi_level_per_eV_per_atom": 0.44, "mean_states_per_eV_per_atom_in_ranges_from_the_fermi_level": {"−1.5 to 0 eV": 0.41, "−0.3 to 0 eV": 0.39, "0 to 0.3 eV": 0.45, "0 to 1.5 eV": 0.43}, "shares_at_the_fermi_level_percent": {"Ca 3d": 27, "the rest": 72}, "states_at_the_fermi_level_per_eV_per_atom_of_its_element": {"Ca 3d": 0.66, "Zn 3d": 0.005}}, "structure": {"cell": {"a": 5.853, "b": 8.694, "c": 9.452}, "sites": [["Ca", "4i", 0, 0, 0.2091], ["Mg", "2b", 0, 0.5, 0.5], ["Mg", "8n", 0.2495, 0.3087, 0], ["Zn", "8l", 0, 0.3461, 0.2541]], "relaxed_in": "r²SCAN", "starting_structure": "a calculated one from the Alexandria database"}, "ground_state": {"method": "r²SCAN", "program": "our DFT code", "energy_above_hull_meV_per_atom": 58, "magnetic_order": "none"}, "notes_on_the_results": {"notes": ["Within 1.5 eV of the Fermi level the density of states, per eV and atom and averaged over about 0.1 eV, is highest (0.48) at +1.05 eV. Within 1.5 eV of the Fermi level it is lowest (0.35) at −0.35 eV.", "The rest of the states lies in shells that aren't named, such as most elements' outer s, or in no orbital, as between the atoms. At the Fermi level it is so large that the named shells are a poor description. Most metals' empty p shells aren't projected on, so their neighbours' counts and shares take in part of that weight."]}, "run_times": {"this_property": ["Our DFT code, r²SCAN single point with density of states, 2 runs (11 atoms, 7×7×7 k-mesh, 13×13×13 k-mesh for the density of states): 19 to 20 s each on 16 vCPUs (AMD EPYC).", "Of these, the runs added for the analysis of the shells (methods run: r²SCAN) used 5.3 vCPU-minutes.", "Of these, the runs added for the analysis of the Fermi level (methods run: r²SCAN) used 5.1 vCPU-minutes.", "A calculation may also rest on runs that weren't added for it."]}}